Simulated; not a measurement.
{"formula": "EuIrIn4", "space_group": "Cmcm", "property": "magnetic ground state among collinear orders", "method": {"name": "r²SCAN", "program": "dft", "known_error": "On compounds whose moments are Eu's in our tests, it told rightly whether a magnet has a net moment or is an antiferromagnet in 40 of 65, gave a net moment to 25 of the 51 antiferromagnets, and gave moments to all 6 that have no magnetic order. Its competing phases and elements may have used one too. Put on one zero, their energies agreed within 0.13 meV per atom in nine of ten, but about one magnetic run in fifty ended in another state."}, "notes": ["The moments are spins alone, and a site's is that within a sphere whose radius is about 0.4 of its atom's shortest bond.", "The values with spin–orbit coupling rest on a further run, with no atom moved and the spins started along c. All the others leave it out.", "A real form can lie above another if it is made at high pressure or temperature. DFT can also misrank two forms, as r²SCAN puts rutile above anatase, and hcp Co above bcc.", "r²SCAN puts Eu's filled 4f levels too high, which narrows the gap of a compound of divalent Eu or closes it, and its volume can be 5% too small.", "r²SCAN can choose the wrong magnetic order in a metal."], "caution": "Some of these results are doubtful; see the notes after them.", "structure": {"cell": {"a": 4.493, "b": 17.055, "c": 7.422}, "sites": [["Eu", "4c", 0, 0.3744, 0.25], ["Ir", "4c", 0, 0.7253, 0.25], ["In", "4a", 0, 0, 0], ["In", "4c", 0, 0.5693, 0.25], ["In", "8f", 0, 0.1853, 0.0483]], "relaxed_in": "r²SCAN", "starting_structure": "a measured one from the Crystallography Open Database"}, "values": {"magnetic_order": "antiferromagnetic", "kind_of_order_is_decided_in_this_method": true, "net_moment_μB_per_formula_unit": 0.0, "site_moments_μB": {"Eu": [6.83, -6.83]}, "with_spin_orbit": {"sizes_of_spin_moments_μB": {"Eu": 6.78}}, "without_it_on_the_same_k_points": {"sizes_of_spin_moments_μB": {"Eu": 6.83}}, "list_of_orders": [{"order": "the ground state's order (spins opposed in all of the Eu–Eu pairs at 4.50 Å, none at 5.67 Å and half at 6.06 Å)", "energy_meV_per_magnetic_atom": -11.9}, {"order": "spins opposed in all of the Eu–Eu pairs at 4.50 Å, half at 5.67 Å and half at 6.06 Å", "energy_meV_per_magnetic_atom": -10.7}, {"order": "spins opposed in all of the Eu–Eu pairs at 4.50 Å, all at 5.67 Å and half at 6.06 Å", "energy_meV_per_magnetic_atom": -7.1}, {"order": "spins opposed in none of the Eu–Eu pairs at 4.50 Å, all at 5.67 Å and all at 6.06 Å", "energy_meV_per_magnetic_atom": -7.1}, {"order": "parallel spins", "energy_meV_per_magnetic_atom": 0}]}, "measured": ["The measured magnetic order is antiferromagnetic, down to 2 K, by magnetic susceptibility, on single crystals (Sarkar et al., “Crystal Structure and Magnetic Properties of a Zintl Phase EuIrIn₄: The First Member in the Eu-Ir-In Family”).", "A real order can be non-collinear, or repeat over a longer distance than any of the few arrangements that are calculated."], "ground_state": {"method": "r²SCAN", "program": "dft", "energy_above_hull_meV_per_atom": 12}, "notes_on_the_results": {"notes": ["By their coarse meshes of k-points, the list's energies can be several meV off.", "Another structure of this formula, one built by analogy with a form of CaIrIn₄, in space group Pmma, lies 7 meV per atom below the crystal.", "Spins are opposed in all of the Eu–Eu pairs at 4.49 Å and in none at 5.67 Å. The spins form (110) layers 1.1 to 3.3 Å apart, two up and two down.", "This is the lowest state found from eight collinear starts. The list's distances and energies, per Eu, are from rougher runs with fewer k-points, on the structure relaxed from parallel spins. With the two compared states relaxed and with the full k-points, this state lies 11.5 meV per Eu below parallel spins. The list leaves out further states, from −3.6 up.", "Spin–orbit coupling takes the ground state's density of states at the Fermi level from 0.50 to 0.66 per eV per atom. So large a change may come from a sharp peak, and is then unreliable."]}}